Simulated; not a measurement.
{"formula": "Li5Ca7Sn11", "space_group": "Cmcm", "property": "orbital make-up of the electronic states", "method": {"name": "r²SCAN, with Löwdin's projections of the states", "program": "our DFT code", "known_error": "In our tests on 61 crystals, our DFT code and VASP agreed within 0.05 eV on a centre and 1 point on a share nine times in ten, but another choice of orbitals often changes a share by 10 to 60% of itself, and typically moves a centre by 0.1 eV, or by 0.3 for an early metal's d and 0.7 for a metal's p."}, "notes": ["Our DFT code projects the states on free atoms' orbitals, made orthogonal by Löwdin's method, and our own script averages over energy, so counts and shares are approximate.", "A shell's centre is the mean energy of the middle 80% of its filled states, over all its element's atoms, and its marks are the means around their 10% and 90% points. Its count includes its share of the bonds, so a formally empty shell has one too.", "Energies are from the Fermi level, and states are counted down to −17 eV. A shell may have gaps between its marks, so its centre is a mean and needn't be a level. Weight in a distant band can pull a mark far out, and the centre too.", "Densities of states are of both spins, and are converged to about 5%, except beside narrow peaks and in dips. Those at the Fermi level are averaged over about 0.1 eV, so beside a steep edge they take in its tail.", "The rest of the states lies in shells that aren't named, such as most elements' outer s, or in no orbital, as between the atoms. Most metals' empty p shells aren't projected on, so their neighbours' counts and shares take in part of that weight.", "The empty d shell of Ca is projected on for the shares, and not for the counts.", "The d shell of Ca is wide enough to take in part of the neighbours' states, so its weight at the Fermi level can be too high.", "These states are calculated without spin–orbit coupling, which would split Sn 5p."], "structure": {"cell": {"a": 4.621, "b": 17.148, "c": 31.79}, "sites": [["Li", "4c", 0, 0.1676, 0.25], ["Li", "8f", 0, 0.2035, 0.5299], ["Li", "8f", 0, 0.2903, 0.6159], ["Ca", "4c", 0, 0.3603, 0.25], ["Ca", "8f", 0, 0.3954, 0.1024], ["Ca", "8f", 0, 0.3993, 0.5278], ["Ca", "8f", 0, 0.4463, 0.6827], ["Sn", "4c", 0, 0.9996, 0.25], ["Sn", "8f", 0, 0.0401, 0.5397], ["Sn", "8f", 0, 0.0787, 0.1064], ["Sn", "8f", 0, 0.0995, 0.6759], ["Sn", "8f", 0, 0.2248, 0.0604], ["Sn", "8f", 0, 0.2594, 0.7056]], "relaxed_in": "r²SCAN", "starting_structure": "a measured one from the Crystallography Open Database"}, "values": {"filled_shells": {"Sn 5s": {"electrons_per_atom": 1.6, "centre_eV": -6.99, "lower_mark_eV": -9.0, "upper_mark_eV": -3.7}, "Sn 5p": {"electrons_per_atom": 3.4, "centre_eV": -1.75, "lower_mark_eV": -4.8, "upper_mark_eV": -0.5}}, "states_at_the_fermi_level_per_eV_per_atom": 0.29, "mean_states_per_eV_per_atom_in_ranges_from_the_fermi_level": {"−1.5 to 0 eV": 0.59, "−0.3 to 0 eV": 0.36, "0 to 0.3 eV": 0.22, "0 to 1.5 eV": 0.3}, "shares_at_the_fermi_level_percent": {"Sn 5p": 68, "Ca 3d": 22, "Sn 5s": 3, "the rest": 7}, "states_at_the_fermi_level_per_eV_per_atom_of_its_element": {"Ca 3d": 0.21, "Sn 5s": 0.018, "Sn 5p": 0.42}}, "ground_state": {"method": "r²SCAN", "program": "our DFT code", "energy_above_hull_meV_per_atom": 37, "magnetic_order": "none"}, "notes_on_the_results": {"notes": ["Within 1.5 eV of the Fermi level the density of states, per eV and atom and averaged over about 0.1 eV, is highest (0.74) at −1.05 eV. It stays above half of that from −2.73 to −0.18 eV, which reaches beyond those 1.5 eV. Within 1.5 eV of the Fermi level it is lowest (0.14) at +0.45 eV."]}, "run_times": {"this_property": ["Our DFT code, r²SCAN single point with density of states, 2 runs (46 atoms, 192 k-points, 675-point k-mesh for the density of states): 16 to 19 min each on 16 vCPUs (Intel Xeon).", "Of these, the runs added for the analysis of the shells (methods run: r²SCAN) used 5.2 vCPU-hours.", "Of these, the runs added for the analysis of the Fermi level (methods run: r²SCAN) used 4.2 vCPU-hours.", "A calculation may also rest on runs that weren't added for it."]}}